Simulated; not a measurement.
{"what": "The passage of one Rh atom through monolayer 1T-PtS₂ with two S vacancies, one in each face and as close as they can be.", "series": ["Metals through monolayer 1T-PtS₂ with two S vacancies, one in each face and as close as they can be (the metal changes)", "Rh through openings in monolayer 1T-PtS₂ (the opening changes)", "Rh through sheets with two chalcogen vacancies, one in each face and as close as they can be (the sheet changes)"], "method": "Plane-wave PAW DFT in our DFT code, with a smooth cutoff about 570 eV, Gaussian smearing of 0.01 eV, a dipole correction and a search for lower electronic states at each minimum and top. Structures, and every value that names no other method, are from r²SCAN+rVV10 on Γ alone, at its own lattice constant. The values of HSE06+rVV10, rev-vdW-DF2, RPBE are single points at those structures, and not their own minima or saddles. HSE06's rVV10 has our DFT code's own fitted damping. RPBE has no dispersion. Each value under energies includes the change that r²SCAN+rVV10 gave on a Γ-centred 3×3 k-mesh. The periodic cell is neutral, with one guest, and the sheet free-standing, with no substrate, metal film or field. Energies are static, with no zero-point or thermal terms, and with collinear spin and no spin–orbit coupling.", "search": "The learned potential PET-MAD-S 1.6 proposed the structures: it dropped the atom on up to ten spots of each face (or of one, where they're alike) and put it at 16 random places in the sheet, all within 3.3 Å of the defect's middle, and relaxed 15 ways through, of which 3 had their minima relaxed in DFT. The minima and tops given here were then relaxed in r²SCAN+rVV10, with every atom free and the cell fixed, the tops by a climbing elastic band. The atom was also dropped into the widest channel in r²SCAN+rVV10 itself. The path is the lowest over all those hops, which may be joined through copies by symmetry. Hops that looked far lower than the highest weren't climbed. No path was tried on which the atom stays behind in place of one of the sheet's, so a lower route may exist.", "lab_check": "The barriers are unchecked, as we found no measured one for a metal's passage through a known opening. Against related measurements, mostly on supported sheets or bulk crystals, r²SCAN+rVV10 missed two of our marks. Taking a top under the free atom's energy plus 0.3 eV as passable, it gave 4 of 5 reported outcomes (3 of them inferred with DFT's help), but not the only one that was blocked, Au at bilayer silica. For K on graphene it gave a binding 46% (0.46 eV) stronger, and a height just over 7% lower, than those on graphite, against marks of 25% and 7%. It met our marks on 6 bond lengths in graphene's holes (1.2% off on average; 4 are EXAFS fits of N-doped carbon powders) and on adatoms' sites and magnetism (5 of 6 right, but not Co's site).", "known_errors": "The search can miss a lower path or minimum. A second one, with other random starts and twice the effort, moved 5 of 58 random cases' barriers by over 0.1 eV: one down by 0.4 eV (53%), and four up by 8 to 14%. Another learned potential led DFT to a barrier over 0.1 eV lower in 2 of 27 (by 4 to 5%), and to such a deeper minimum in 1 of 28 (by 7% of its binding). Cells about twice as large moved 10 barriers by 0.05 eV on average (1.5% of their mean, but 45% of the smallest), and their binding energies by up to 7%, though the cases that depend most on the k-mesh weren't among them. In 4 cases VASP, on the same structures, differed by up to 0.02 eV in the barrier (at most 8%) and up to 0.13 eV in the binding energy (29% of that one).", "definitions": "A minimum counts if the guest has pulled none of the sheet's atoms from its place and lies within 4.1 Å of the defect's axis, or else only where no other was found. A landing is the lowest such one that an atom dropped from that side relaxed into, which can lie within the sheet, or at which the proposed paths stopped at over 1.8 Å from the middle on that side, if the way from there has the same top. A barrier is the path's top over that landing, so it leaves out the energy to get away again afterwards. The binding energy is the free atom's and the empty sheet's, less that of the deepest minimum that counts, which needn't lie on the path. A height is over the sheet's middle plane, as that lies about the atom. The solid metal is fcc Rh.", "empty_sheet": {"cell": "Pt16S30", "unstrained_lattice_constant_A": 3.524, "faces_are_alike": true, "widest_straight_channel_radius_to_the_nuclei_A": 1.9, "cell_moment_muB": {"r²SCAN+rVV10": 0.0, "HSE06+rVV10": 0.0, "rev-vdW-DF2": 0.0, "RPBE": 0.0}, "highest_filled_and_lowest_empty_level_from_the_upper_vacuum_eV": {"r²SCAN+rVV10": [-6.14, -5.29], "HSE06+rVV10": [-6.33, -5.17]}, "about": "This is the lowest form that was found from starts near the plain cut. One whose atoms have hopped to other sites could be lower.", "largest_move_as_the_opening_relaxed_A": 0.17}, "free_atom_moment_muB": {"r²SCAN+rVV10": 3.0, "HSE06+rVV10": 3.0, "rev-vdW-DF2": 3.0, "RPBE": 3.0}, "energies": {"barrier_from_above_eV": {"r²SCAN+rVV10": 1.9, "HSE06+rVV10": 2.09, "rev-vdW-DF2": 1.7, "RPBE": 1.79}, "binding_energy_eV": {"r²SCAN+rVV10": 4.87, "HSE06+rVV10": 4.62, "rev-vdW-DF2": 4.85, "RPBE": 3.77}, "top_over_the_free_atom_eV": {"r²SCAN+rVV10": -2.98, "HSE06+rVV10": -2.53, "rev-vdW-DF2": -3.15, "RPBE": -1.98}, "deepest_minimum_over_the_solid_metal_eV": {"r²SCAN+rVV10": 0.92}, "top_over_the_solid_metal_eV": {"r²SCAN+rVV10": 2.81}, "deepest_minimum_over_an_adatom_on_the_perfect_sheet_eV": {"r²SCAN+rVV10": -1.87, "HSE06+rVV10": -2.12, "rev-vdW-DF2": -1.48, "RPBE": -1.29}, "top_over_an_adatom_on_the_perfect_sheet_eV": {"r²SCAN+rVV10": 0.03, "HSE06+rVV10": -0.03, "rev-vdW-DF2": 0.22, "RPBE": 0.5}}, "agreement": {"barrier_from_above": "The 4 functionals span 0.39 eV (21% of r²SCAN+rVV10's value), and agree on the sign.", "binding_energy": "The 4 functionals span 1.10 eV (23% of r²SCAN+rVV10's value), and agree on the sign.", "top_over_the_free_atom": "The 4 functionals span 1.17 eV (39% of r²SCAN+rVV10's value), and agree on the sign."}, "rates": {"about": "log₁₀ of the passages a second of an atom at the upper landing, by Arrhenius's law with an assumed, and not calculated, attempt frequency of 10¹³ per second. It leaves out getting away on the far side, and the atom's leaving by easier ways.", "at_100_C": {"r²SCAN+rVV10": -12.7, "HSE06+rVV10": -15.2, "rev-vdW-DF2": -10.0, "RPBE": -11.2, "spread_in_decades": 5.3}, "at_400_C": {"r²SCAN+rVV10": -1.2, "HSE06+rVV10": -2.6, "rev-vdW-DF2": 0.3, "RPBE": -0.4, "spread_in_decades": 2.9}}, "landing_from_above": {"height_A": 1.48, "nearest_neighbours_A": {"Pt": [2.49, 2.49, 2.54]}, "guest_hirshfeld_moment_muB": 0.9, "guest_bader_charge_e": 0.25, "largest_move_of_a_sheet_atom_A": 0.14, "cell_moment_muB": {"r²SCAN+rVV10": 1.0, "HSE06+rVV10": 1.0, "rev-vdW-DF2": 1.0, "RPBE": 1.0}, "highest_filled_and_lowest_empty_level_from_the_upper_vacuum_eV": {"r²SCAN+rVV10": [-6.0, -5.23], "HSE06+rVV10": [-6.19, -4.8]}}, "top_of_the_path": {"height_A": -0.87, "nearest_neighbours_A": {"S": [2.27], "Pt": [2.52, 2.52, 2.58]}, "guest_hirshfeld_moment_muB": 0.56, "guest_bader_charge_e": 0.25, "sheet_bonds_opened": ["Pt–S from 2.35 to 2.88 Å"], "sheet_bonds_made": ["Pt–Pt from 3.56 to 2.71 Å"], "largest_move_of_a_sheet_atom_A": 0.93, "cell_moment_muB": {"r²SCAN+rVV10": 1.0, "HSE06+rVV10": 1.0, "rev-vdW-DF2": 1.0, "RPBE": 1.0}, "highest_filled_and_lowest_empty_level_from_the_upper_vacuum_eV": {"r²SCAN+rVV10": [-5.85, -5.31], "HSE06+rVV10": [-6.12, -5.21]}, "energy_of_bending_the_sheet_alone_eV": 2.44}, "path": {"about": "From above to below, in r²SCAN+rVV10, without the finer mesh. Energies count from the landing from above, and the images' include the smearing's entropy.", "steps": [{"minimum_eV": 0.0, "height_A": 1.48, "nearest_neighbours_A": {"Pt": [2.49, 2.49, 2.54]}}, {"hop": "climbed", "top_eV": 1.62, "images_height_A": [1.48, 1.32, 1.02, 0.95, 0.89], "images_eV": [0.0, 0.54, 1.62, 1.26, 1.09], "images_cell_moment_muB": [1.0, 1.0, 1.0, 1.0, 1.0]}, {"minimum_eV": 1.09, "height_A": 0.89, "nearest_neighbours_A": {"S": [2.22, 2.4], "Pt": [2.61, 2.63]}}, {"hop": "climbed", "top_eV": 1.93, "images_height_A": [0.89, -0.16, -0.31, -0.42, -0.87, -1.27, -1.48], "images_eV": [1.09, 1.36, 1.36, 1.72, 1.93, 0.75, 0.0], "images_cell_moment_muB": [1.0, 1.0, 1.0, 1.0, 1.0, 1.0, 1.0]}, {"minimum_eV": 0.0, "height_A": -1.48, "nearest_neighbours_A": {"Pt": [2.49, 2.49, 2.54]}}], "crosses_this_far_from_the_axis_A": 0.8, "higher_paths_tops_eV": [2.22, 2.22]}, "structures": {"about": "Cartesian positions in Å, from r²SCAN+rVV10, of the guest and of 24 of the sheet's atoms about its way.", "cell": [[14.094, 0.0, 0.0], [-7.047, 12.206, 0.0], [0.0, 0.0, 16.0]], "empty": ["Pt -0.80 1.38 0.00", "Pt -2.62 4.54 0.00", "S -0.84 3.47 1.19", "S -2.58 2.47 -1.19", "Pt 2.62 -4.54 0.00", "Pt 0.80 -1.38 0.00", "S 2.58 -2.47 1.19", "S 0.84 -3.47 -1.19", "Pt 2.59 1.50 -0.08", "S 4.33 0.50 1.22", "S 2.55 -0.49 -1.29", "Pt 0.87 4.53 -0.05", "S 2.60 3.50 1.22", "S 0.85 2.45 -1.29", "Pt 4.35 -1.51 -0.05", "S -4.42 -2.55 1.22", "Pt -4.35 1.51 0.05", "S -2.55 0.49 1.29", "S -4.33 -0.50 -1.22", "Pt -0.87 -4.53 0.05", "S 0.89 -5.57 1.29", "Pt -2.59 -1.50 0.08", "S -0.85 -2.45 1.29", "S -2.60 -3.50 -1.22"], "landing_from_above": ["Rh 0.88 0.50 1.48", "Pt -0.89 1.48 0.02", "Pt -2.64 4.56 -0.01", "S -0.87 3.53 1.20", "S -2.67 2.53 -1.26", "Pt 2.63 -4.57 -0.01", "Pt 0.84 -1.51 0.02", "S 2.62 -2.52 1.20", "S 0.85 -3.58 -1.26", "Pt 2.64 1.52 -0.04", "S 4.37 0.50 1.23", "S 2.56 -0.49 -1.24", "Pt 0.87 4.55 -0.03", "S 2.62 3.53 1.23", "S 0.85 2.46 -1.24", "Pt 4.37 -1.52 -0.03", "S -4.42 -2.55 1.23", "Pt -4.39 1.52 0.04", "S -2.60 0.50 1.29", "S -4.34 -0.50 -1.22", "Pt -0.88 -4.56 0.04", "S 0.89 -5.59 1.27", "Pt -2.59 -1.50 0.07", "S -0.86 -2.50 1.29", "S -2.60 -3.51 -1.22"], "top_of_the_path": ["Rh -0.68 -0.95 -0.91", "Pt -0.92 1.43 0.07", "Pt -2.65 4.51 0.01", "S -0.88 3.52 1.26", "S -2.65 2.44 -1.16", "Pt 2.67 -4.62 0.04", "Pt 1.69 -1.45 -0.24", "S 2.76 -2.67 1.39", "S 0.98 -3.53 -1.26", "Pt 2.65 1.49 -0.17", "S 4.36 0.50 1.15", "S 2.90 -0.27 -1.66", "Pt 0.85 4.50 -0.02", "S 2.61 3.45 1.21", "S 0.79 2.41 -1.24", "Pt 4.40 -1.53 -0.09", "S -4.62 -2.62 1.36", "Pt -4.44 1.52 0.08", "S -2.70 0.50 1.36", "S -4.51 -0.51 -1.16", "Pt -0.85 -4.44 0.00", "S 0.86 -5.53 1.27", "Pt -2.86 -1.54 0.20", "S -0.81 -2.21 0.97", "S -2.71 -3.47 -1.19"]}, "run_times": ["relaxation with r²SCAN+rVV10 in our DFT code (3 atoms): 8 s on 8 vCPUs (AMD EPYC).", "starting structures, relaxed by the learned potential PET-MAD-S 1.6 (46 atoms): 41 s on 4 vCPUs (AMD EPYC).", "r²SCAN+rVV10 relaxations in our DFT code, with searches for lower electronic states, 21 runs (46 to 47 atoms): 76 to 300 s each on 16 vCPUs (AMD EPYC).", "a search for resting places and paths, by the learned potential PET-MAD-S 1.6 (47 atoms): 912 s on 8 vCPUs (AMD EPYC).", "r²SCAN+rVV10 climbing elastic band in our DFT code, with a search for lower electronic states at its top, 4 runs (47 atoms): 745 to 1,061 s each on 16 vCPUs (AMD EPYC).", "single points in our DFT code, with searches for lower electronic states, by r²SCAN+rVV10, rev-vdW-DF2, RPBE, 4 runs (1 to 47 atoms): 63 to 479 s each on 16 vCPUs (AMD EPYC).", "HSE06+rVV10 single point in our DFT code, started from r²SCAN+rVV10's, with searches for lower electronic states, 4 runs (1 to 47 atoms): 21 to 42 s each on one H200.", "single points in our DFT code, with searches for lower electronic states, by r²SCAN+rVV10 (46 atoms): 148 s on 16 vCPUs (AMD EPYC).", "r²SCAN+rVV10 relaxation of the solid metal in our DFT code (1 atoms): 12 s on 8 vCPUs (AMD EPYC)."]}